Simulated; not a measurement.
{"formula": "Al5C3N", "space_group": "P6_3/mmc", "property": "lattice thermal conductivity", "of": {"temperature_K": 300}, "method": {"name": "the phonons' Boltzmann equation with three-phonon, four-phonon and isotope scattering, and wave-like tunnelling between branches, on forces from r²SCAN", "program": "The DFT code, phono3py 4.13 and FourPhonon 1.3, with our own scripts for the force constants", "known_error": "In our test of r²SCAN near 300 K on 44 crystals that are bonded in three dimensions, it lay typically 13% above single crystals' measured values and 50% above polycrystals', and one in ten was off by a factor of 2."}, "notes": ["The crystal is taken as perfectly ordered, and any mixing of its elements on one kind of site, as in a solid solution, would usually lower the conductivity, and greatly if their masses differ widely.", "The conductivity is a mean over directions, for the perfect lattice as it is at 0 K, whether or not that survives to this temperature.", "The force constants were fitted to the forces in 52 randomly displaced supercells, with Born charges found by perturbation theory with r²SCAN.", "The strongest bonds set the cubic forces' share, which says little of a loosely held atom.", "The carriers' medians are weighted by the heat that each mode carries, and that of the free path needn't be the product of the other two. These medians follow whichever modes still carry the heat, so more scattering can raise them.", "Branches are counted from the lowest at each wavevector.", "The phonons' mesh has 363 wavevectors, and a listed mode's share of the heat is that of all its equivalent wavevectors together. The modes nearest Γ also stand for the longer waves that the mesh misses, so their shares, and those of the lowest frequencies, depend on the mesh.", "Tunnelling between branches is in the conductivity, and is left out of the shares of the heat and of the medians.", "The grains' walls are taken to scatter every phonon. The values by axis within one grain have the bulk crystal's tunnelling.", "An element's sites are numbered in the order in which the structure lists them.", "Wavevectors q are in the reciprocal axes of the conventional cell.", "The remaining notes are on the crystal's structure and ground state.", "A measured crystal that otherwise matches it is reported with a distortion to a lower symmetry, which the calculated one lacks.", "The gap in r²SCAN is typically 20 to 30% too narrow, by our tests."], "structure": {"cell": {"a": 3.328, "c": 20.806}, "sites": [["Al", "2c", "1/3", "2/3", 0.25], ["Al", "4e", 0, 0, 0.1541], ["Al", "4f", "1/3", "2/3", 0.0479], ["C", "2a", 0, 0, 0], ["C", "4f", "1/3", "2/3", 0.14], ["N", "2b", 0, 0, 0.25]], "relaxed_in": "r²SCAN", "starting_structure": "a measured one from the Crystallography Open Database"}, "values": {"conductivity_W_per_m_K": 17, "conductivity_by_axis_W_per_m_K": {"a": 17, "b": 17, "c": 16}, "isotopically_pure_conductivity_W_per_m_K": 17, "conductivity_in_100_nm_grains_W_per_m_K": 11, "conductivity_by_axis_within_one_100_nm_grain_W_per_m_K": {"a": 12, "b": 12, "c": 8.9}, "frequency_below_which_heat_is_carried_in_100_nm_grains_cm-1": {"50%": 211, "90%": 421}, "percent_of_heat_by_the_lowest_three_branches_in_100_nm_grains": 21, "lattice_thermal_diffusivity_mm2_per_s": 6.9, "isochoric_heat_capacity_MJ_per_m3_K": 2.43, "heat_carriers": {"median_free_path_nm": 29, "median_speed_km_per_s": 5.4, "median_lifetime_ps": 5.6, "percent_of_heat_capacity_that_carries_half_the_heat": 1.5}, "frequency_below_which_heat_is_carried_cm-1": {"50%": 153, "90%": 392}, "percent_of_heat_by_frequency_cm-1": {"0 to 50": 8, "50 to 100": 20, "100 to 150": 22, "150 to 200": 13, "200 to 250": 8, "250 to 300": 5, "300 to 350": 10, "350 to 400": 6, "400 to 450": 4, "over 450": 5}, "percent_of_heat_by_branch": {"1": 14, "2": 12, "3": 8, "4": 10, "5": 9, "6": 2, "7 to 54": 45}, "modes_that_carry_the_most_heat": [{"branch": 5, "at": "q = (1/11, 0, 1/3)", "equivalent_wavevectors": 12, "frequency_cm-1": 124, "speed_km_per_s": 9.8, "lifetime_ps": 9.7, "percent_of_heat": 7.0}, {"branch": 1, "at": "q = (1/11, 0, 1/3)", "equivalent_wavevectors": 12, "frequency_cm-1": 69, "speed_km_per_s": 5.6, "lifetime_ps": 19, "percent_of_heat": 4.7}, {"branch": 2, "at": "q = (1/11, 0, 0)", "equivalent_wavevectors": 6, "frequency_cm-1": 68, "speed_km_per_s": 6.3, "lifetime_ps": 25, "percent_of_heat": 4.6}, {"branch": 2, "at": "q = (0, 0, 1/3)", "equivalent_wavevectors": 2, "frequency_cm-1": 35, "speed_km_per_s": 6.4, "lifetime_ps": 130, "percent_of_heat": 3.9}, {"branch": 1, "at": "q = (0, 0, 1/3)", "equivalent_wavevectors": 2, "frequency_cm-1": 35, "speed_km_per_s": 6.4, "lifetime_ps": 130, "percent_of_heat": 3.9}, {"branch": 4, "at": "q = (1/11, 0, 0)", "equivalent_wavevectors": 6, "frequency_cm-1": 110, "speed_km_per_s": 9.6, "lifetime_ps": 8.7, "percent_of_heat": 3.8}, {"branch": 1, "at": "q = (1/11, 0, 0)", "equivalent_wavevectors": 6, "frequency_cm-1": 60, "speed_km_per_s": 5.4, "lifetime_ps": 22, "percent_of_heat": 3.0}, {"branch": 9, "at": "q = (1/11, 1/11, 1/3)", "equivalent_wavevectors": 12, "frequency_cm-1": 195, "speed_km_per_s": 8.5, "lifetime_ps": 6.2, "percent_of_heat": 2.3}], "heat_capacity_weighted_anharmonic_linewidth_percent_of_frequency": 1.8, "cubic_forces_at_classical_thermal_displacements_percent_of_harmonic": 13, "four_phonon_percent_of_heat_carrying_phonons_scattering": 4, "tunnelling_percent_of_conductivity": 4}, "ground_state": {"method": "r²SCAN", "program": "dft", "energy_above_hull_meV_per_atom": 47, "magnetic_order": "none"}, "notes_on_the_results": {"notes": ["The conductivity would be 5% higher without four-phonon scattering, and unchanged in the relaxation-time approximation.", "Our own correction for the longest sound waves, which phono3py's mesh samples poorly, gives 10% of the conductivity.", "Tunnelling isn't calculated again for the mean values without four-phonon scattering, with one isotope of each element and in grains, but is held at 0.64 W/(m K).", "By the fitted force constants, the lowest optical mode at Γ is 91 cm⁻¹, moving the atoms mostly perpendicular to c, with 70% of its kinetic energy on Al (42% on Al2 and 24% on Al1), 18% on C (18% on C2) and 12% on N; and the lowest mode of the waves that double the cell, at A, is 52 cm⁻¹, moving the atoms mostly perpendicular to c, with 73% of its kinetic energy on Al (30% on Al2 and 27% on Al3) and 19% on C (13% on C2).", "A separate calculation of its harmonic spectrum, by frozen waves, found no imaginary mode at its own wavevectors.", "The remaining notes are on the crystal's structure and ground state.", "The crystal's relaxation began in space group P6_3mc with 18 atoms in the primitive cell, and ended within 0.03 Å of the higher symmetry of space group P6_3/mmc."]}, "run_times": {"this_property": ["Drawing of randomly displaced supercells: 1 s on 4 vCPUs (AMD EPYC).", "r²SCAN single point, 56 runs: from 6 s (72 atoms, 9 k-points) to 23 s (90 atoms, 24 k-points) on 16 vCPUs (AMD EPYC), summing to 9.3 min.", "r²SCAN DFPT permittivity and Born charges with their ground state (18 atoms, 128 k-points, further k-points of its own for the field's response): 12 s on 16 vCPUs (AMD EPYC).", "phono3py and FourPhonon, phonon Boltzmann transport with three-phonon scattering and randomly sampled four-phonon processes, after a fit of force constants to given forces (18 atoms, 363 three-phonon q-points): 2.7 min on 16 vCPUs (AMD EPYC).", "Together these used 3.3 vCPU-hours."]}}